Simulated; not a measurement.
{"subject": "Diffusion of one Cu adatom on monolayer 1T-ZrS₂", "series": ["Adatoms on monolayer 1T-ZrS₂, in which the adatom changes", "Cu adatoms on free-standing monolayers, in which the monolayer changes"], "substrate": "The cell has Zr₁₆S₃₂ and one adatom, in 14.71 × 14.71 Å at 60°, and is 18.4 Å high. The sheet is free-standing, with no atom held, and its unstrained r²SCAN+rVV10 lattice constant is 3.678 Å. The clean slab was relaxed in each semilocal method, also from one random shake, which found nothing lower by over 0.02 eV.", "method": {"r²SCAN+rVV10": "Plane-wave PAW in the DFT code, with a cutoff of 450 eV (the middle of a smooth one), 2 × 2 k-points centred on Γ, Gaussian smearing of 0.01 eV extrapolated to zero, and a dipole correction. Spin is collinear, with a free moment. Each site and saddle is converged to 0.03 eV/Å on DFT's own forces, and each saddle's DFT curvature along its path is negative or nearly zero, unless a doubt says otherwise. Forces had an SCF tolerance of 1e-6 eV an atom, which is looser than the default. Each energy had the default, and the program's search for lower electronic states.", "rev-vdW-DF2": "Converged in the same way at its own lattice constant (-0.4%), with a cutoff of 420 eV. Its points began at r²SCAN+rVV10's, and it had no search of its own for other sites or paths.", "PBEsol": "Converged in the same way at its own lattice constant (-1.2%), with a cutoff of 420 eV. Its points began at r²SCAN+rVV10's, and it had no search of its own for other sites or paths.", "HSE06+D3(BJ)": "Single points on r²SCAN+rVV10's structures, at 420 eV, with the search for lower electronic states. D3 has its published weights, under which its coefficients can jump along a path, so the barriers are HSE06's without it. Only each route's highest saddle was repeated.", "search": "The learned potential PET-MAD-S v1.6.0, corrected to this case's 12 r²SCAN+rVV10 points, proposed the structures. From 8 unlike places it found 2 sites and traced 2 paths between sites. Exchange with the surface's atoms isn't covered. Every energy here is DFT's, but which sites a saddle joins, and the stability of each point in other directions, rest on that corrected potential.", "left_out": "The energies have no zero-point or thermal part, and no spin–orbit coupling. The cell is neutral, and the surface has no defects but those named."}, "known_errors": ["Against 87 measured barriers on flat faces, mostly of metals, r²SCAN+rVV10's median error is 26% (0.08 eV), more often too high than too low, which misses our mark of 20%. Between cases that share an adatom or a substrate and differ by over 0.1 eV, it has the right order in 169 of 186 pairs, with a mean error of 47% of the mean difference. The measurements have errors too, and those of different laboratories sometimes differ severalfold. Only 9 of them aren't on metals (Ge(001), Si(001), TiO2(110), graphene), and there the median error is 31% (0.09 eV), or 26% in PBEsol.", "Against 26 measured adsorption energies of metal atoms, nearly all on metals, r²SCAN+rVV10's median error is 26% (0.53 eV; always guessing the measured median gives 15%), and it binds too strongly in 21. That misses our mark of 10%.", "A harder search from other starts, begun on another potential, was made for 10 random cases of this sort. It changed 1 of 8 barriers by over 0.03 eV (+0.03 eV), and 1 more had a value in only one of the searches. Rearranged structures are only met by chance, and it met one over 0.1 eV below the usual search's lowest in none of those cases. In one its lowest site was 0.4 eV (15%) higher.", "In 5 random cases on sheets, a wider cell changed barriers by a mean of 0.01 eV (2% of their mean size) and at most 0.02 eV, and adsorption energies by a mean of 0.03 eV (1% of their mean size) and at most 0.08 eV. In 1 case the larger cell gave no barrier."], "meanings": "An adsorption energy is from the clean slab and the free atom, and is negative where the atom binds. A barrier for hopping is the highest saddle on the lowest route that was found from the adatom's lowest site to a copy of it, less that site's energy. A structure counts as rearranged, and not as a site, if an atom of the slab has left its place, or if the adatom lies over 2 Å below where it would touch the slab from above (by covalent radii).", "doubts": ["Some of these results are doubtful; see the notes after them."], "energies_eV": {"barrier for hopping, in the easiest direction": {"r²SCAN+rVV10": 0.586, "rev-vdW-DF2": 0.518, "PBEsol": 0.682, "HSE06": 0.433}, "adsorption energy": {"r²SCAN+rVV10": -3.283, "rev-vdW-DF2": -2.92, "PBEsol": -3.609, "HSE06+D3(BJ)": -2.757}}, "agreement_between_methods": ["The barrier for hopping spans 0.249 eV among these 4 methods, or 45% of their mean size.", "The adsorption energy spans 0.852 eV among these 4 methods, or 27% of their mean size.", "They agree on the sign of each energy that more than one of them gives."], "rates_per_second": {"about": "At 25, 100, 250 and 400 °C, for crossing one copy of that saddle from the site that its barrier counts from, by transition-state theory with no tunnelling or recrossing. Every method takes r²SCAN+rVV10's prefactors, which treat the adatom alone, on a held slab, as a quantum harmonic oscillator. The prefactors haven't been checked against measurements, and an error of 0.1 eV in a barrier changes a rate 49-fold at 25 °C and 5.6-fold at 400 °C.", "hopping, in the easiest direction": {"prefactor": "3.4e12, 3.4e12, 3.4e12, 3.4e12 (from vibrations of 3.6, 5.7 and 5.7 THz at the site, and 4.6 and 7.5 THz across the saddle)", "r²SCAN+rVV10": "4.3e2, 4.2e4, 7.8e6, 1.4e8", "rev-vdW-DF2": "6.0e3, 3.5e5, 3.5e7, 4.5e8", "PBEsol": "1.0e1, 2.1e3, 9.2e5, 2.7e7", "HSE06": "1.6e5, 4.9e6, 2.3e8, 2.0e9", "fastest_over_slowest": "1.6e4, 2.3e3, 2.5e2, 73"}}, "routes_in_r²SCAN+rVV10": {"barrier for hopping, in the easiest direction": "Routes of this height span the whole plane. On the corrected potential one of them has 2 moves, of 2.1 and 2.2 Å, and advances by (1.8, -3.2) Å."}, "sites_and_saddles_in_r²SCAN+rVV10": {"lowest site": {"place": "the site above a chalcogen of the lower plane", "nearest_neighbours_A": "3 S at 2.20, 3 Zr at 2.94", "height_over_the_clean_slab's_outermost_atom_A": 0.47, "most_displaced_atom_of_the_slab": "Zr, by 0.08 Å", "adatom's_Bader_charge_e": 0.49, "adatom's_Hirshfeld_moment_muB": 0.0, "cell's_moment_muB": 0.5, "atoms_around_the_adatom_A": "Cu 0.00 0.00 0.00; S 0.00 2.16 -0.42; S -1.87 -1.08 -0.42; S 1.87 -1.08 -0.42; Zr 1.88 1.09 -1.97; Zr 0.00 -2.17 -1.97; Zr -1.88 1.09 -1.98; S 0.00 0.00 -3.36"}, "saddle of the hop": {"energy_over_the_lowest_site_eV": 0.586, "place": "0.9 Å from the site above Zr", "nearest_neighbours_A": "2 S at 2.13, 1 Zr at 2.75", "height_over_the_clean_slab's_outermost_atom_A": 0.91, "most_displaced_atom_of_the_slab": "Zr, by 0.23 Å", "adatom's_Bader_charge_e": 0.51, "adatom's_Hirshfeld_moment_muB": 0.0, "cell's_moment_muB": 0.39, "adatom's_rough_share_of_the_motion_along_the_path": 0.92, "atoms_around_the_adatom_A": "Cu 0.00 0.00 0.00; S 1.11 1.59 -0.87; S -0.83 -1.76 -0.87; Zr -0.83 0.48 -2.57; S -2.56 1.48 -0.94; S 2.87 -1.66 -0.88; Zr 1.09 -2.77 -2.37; Zr 2.94 0.44 -2.37; S 1.08 -0.63 -3.80"}, "other site 1": {"energy_over_the_lowest_site_eV": 0.369, "place": "the site above Zr", "nearest_neighbours_A": "3 S at 2.24, 1 Zr at 2.65", "height_over_the_clean_slab's_outermost_atom_A": 0.81, "most_displaced_atom_of_the_slab": "Zr, by 0.40 Å", "adatom's_Bader_charge_e": 0.54, "adatom's_Hirshfeld_moment_muB": 0.0, "cell's_moment_muB": 0.5, "atoms_around_the_adatom_A": "Cu 0.00 0.00 0.00; S 1.80 1.04 -0.84; S 0.00 -2.08 -0.84; S -1.80 1.04 -0.84; Zr 0.00 0.00 -2.65; S 0.00 4.21 -0.79; S 3.65 -2.11 -0.79; S -3.65 -2.11 -0.79"}}, "clean_surface": {"band_edges_on_a_Γ_centred_3x3_mesh_from_the_vacuum_eV": {"r²SCAN+rVV10": [-6.8, -5.26], "HSE06+D3(BJ)": [-7.11, -5.08]}, "the_same_at_the_k_points_of_the_adatom's_runs,_which_can_miss_the_edges": {"r²SCAN+rVV10": [-6.8, -5.27], "HSE06+D3(BJ)": [-7.11, -5.08]}}, "free_atom": {"moment_muB": {"r²SCAN+rVV10": 1.0, "rev-vdW-DF2": 1.0, "PBEsol": 1.0, "HSE06+D3(BJ)": 1.0}}, "notes_on_the_results": {"doubts": ["In r²SCAN+rVV10 the lowest site, saddle of the hop and other site 1 have partly filled or nearly touching levels, so the energy and moment there may depend on the cell and the k-mesh, and no polaron was sought.", "For the lowest site and saddle of the hop, the program warned in HSE06+D3(BJ) of excitonic instability.", "For the lowest site and saddle of the hop, the program warned in HSE06+D3(BJ) that the state's uneven filling of the k-points may be an artefact of exact exchange.", "In HSE06+D3(BJ) the lowest site and saddle of the hop have partly filled or nearly touching levels, so the energy and moment there may depend on the cell and the k-mesh, and no polaron was sought."]}, "run_times": ["r²SCAN+rVV10 scan of a sheet's lattice constant in the DFT code (3 atoms): 15 s on 8 vCPUs (AMD EPYC).", "r²SCAN+rVV10 relaxation of a clean slab (48 atoms): 91 s on 16 vCPUs (AMD EPYC).", "search for sites and paths on the learned potential PET-MAD-S v1.6.0 (49 atoms): 62 s on 8 vCPUs (AMD EPYC).", "r²SCAN+rVV10 single points that steer the search in the DFT code, 4 runs (49 atoms): 63 to 266 s each on 16 vCPUs (AMD EPYC 9755, Intel Xeon).", "search for sites and paths on the learned potential PET-MAD-S v1.6.0, corrected to the DFT points so far, 2 runs (49 atoms): 116 to 118 s each on 8 vCPUs (AMD EPYC).", "r²SCAN+rVV10 points that settle a minimum, and its search for lower states, in the DFT code, 2 runs (49 atoms): 241 to 248 s each on 16 vCPUs (Intel Xeon).", "r²SCAN+rVV10 points that settle a saddle, and its search for lower states, in the DFT code (49 atoms): 904 s on 16 vCPUs (Intel Xeon).", "r²SCAN+rVV10 single point of a clean slab, with the search for lower states, in the DFT code (48 atoms): 91 s on 16 vCPUs (AMD EPYC).", "r²SCAN+rVV10 states of a free atom in the DFT code (1 atoms): 31 s on 8 vCPUs (AMD EPYC).", "r²SCAN+rVV10 single point of a clean slab, for its band edges, in the DFT code (48 atoms): 8 s on one H200.", "r²SCAN+rVV10 single points for the adatom's vibrations in the DFT code, 2 runs (49 atoms): 437 to 452 s each on 16 vCPUs (Intel Xeon).", "rev-vdW-DF2 scan of a sheet's lattice constant in the DFT code (3 atoms): 20 s on 8 vCPUs (AMD EPYC).", "rev-vdW-DF2 relaxation of a clean slab, 2 runs (48 atoms): 13 to 60 s each on 16 vCPUs (AMD EPYC).", "rev-vdW-DF2 single point of a clean slab, with the search for lower states, in the DFT code (48 atoms): 45 s on 16 vCPUs (AMD EPYC).", "rev-vdW-DF2 states of a free atom in the DFT code (1 atoms): 23 s on 8 vCPUs (AMD EPYC).", "rev-vdW-DF2 points that settle a minimum, and its search for lower states, in the DFT code (49 atoms): 175 s on 16 vCPUs (AMD EPYC).", "rev-vdW-DF2 points that settle a saddle, and its search for lower states, in the DFT code (49 atoms): 164 s on 16 vCPUs (AMD EPYC).", "PBEsol scan of a sheet's lattice constant in the DFT code (3 atoms): 11 s on 8 vCPUs (AMD EPYC).", "PBEsol relaxation of a clean slab, 2 runs (48 atoms): 12 to 39 s each on 16 vCPUs (AMD EPYC).", "PBEsol single point of a clean slab, with the search for lower states, in the DFT code (48 atoms): 30 s on 16 vCPUs (AMD EPYC).", "PBEsol states of a free atom in the DFT code (1 atoms): 11 s on 8 vCPUs (AMD EPYC).", "PBEsol points that settle a minimum, and its search for lower states, in the DFT code (49 atoms): 88 s on 16 vCPUs (AMD EPYC).", "PBEsol points that settle a saddle, and its search for lower states, in the DFT code (49 atoms): 99 s on 16 vCPUs (AMD EPYC).", "HSE06+D3(BJ) single point of a clean slab, with the search for lower states, in the DFT code (48 atoms): 27 s on one H200.", "HSE06+D3(BJ) states of a free atom in the DFT code (1 atoms): 22 s on 8 vCPUs (AMD EPYC).", "HSE06+D3(BJ) single point of a clean slab, for its band edges, in the DFT code (48 atoms): 14 s on one H200.", "HSE06+D3(BJ) single points, with the search for lower states, in the DFT code (49 atoms): 75 s on one H100."]}